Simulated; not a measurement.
{"formula": "YVO4", "space_group": "I4_1/amd", "property": "the electronic and static permittivities, Born charges and optical vibrations at Γ", "method": {"name": "the dielectric response, starting from the crystal as relaxed in PBEsol", "program": "our DFT code", "run_in": "PBEsol", "as_run": ["Our DFT code calculated the response to a field and the vibrations at Γ by perturbation theory in PBEsol, for the relaxed crystal."], "by_quantity": ["birefringence: PBEsol, of the electrons alone, at long wavelengths; in size", "refractive index: PBEsol, of the electrons alone, at long wavelengths"], "in_general": "Perturbation theory gives the electronic permittivity and, except in most magnets, the Born charges. Where it can't take the ground state's functional, another stands in. Harmonic vibrations give the ions' part. Against measurements, r²SCAN's electronic permittivity was typically 5% off (HSE06's 2%), at worst 31% high or 66% low, and the top frequency 3%. Across 120 crystals, r²SCAN's static permittivity was typically 4% off below 20, and 21% above. Our DFT code gives the electrons' response and force constants. A repeat uses VASP. Our own scripts take slopes where runs give only forces or Berry phases, impose symmetry and sum rules, find the modes, and apply Gonze and Lee's formulas."}, "notes": ["Our DFT code calculated the response to a field and the vibrations at Γ by perturbation theory in PBEsol, for the relaxed crystal."], "structure": {"origin_choice": 2, "cell": {"a": 7.109, "c": 6.239}, "sites": [["Y", "4a", 0, 0.75, 0.125], ["V", "4b", 0, 0.25, 0.375], ["O", "16h", 0, 0.0654, 0.2002]], "relaxed_in": "PBEsol", "starting_structure": "a measured one from the Crystallography Open Database"}, "values": {"electronic_permittivity": 4.3, "static_permittivity": 11.6, "refractive_index": 2.074, "birefringence": 0.21, "lowest_optical_vibration_at_Γ_in_cm⁻¹": 89, "highest_vibration_at_Γ_without_the_longitudinal_shift_in_cm⁻¹": 900, "highest_vibration_at_Γ_with_the_longitudinal_shift_in_cm⁻¹": 952}, "notes_on_the_results": {"notes": ["Electronic permittivity ε∞, with the ions held: 4.01 in the plane of a and b and 4.89 along c, with a mean of 4.30. Well below the gap and above the vibrations, the mean gives a refractive index of 2.074, and the birefringence is 0.210, with the higher index for a field along c.", "Born charges in e, as means over directions: Y +4.40, V +3.76 (principal values +3.30, +3.30 and +4.67), O −2.04 (principal values −3.89, −1.46 and −0.77).", "Static permittivity, with the ions free and the cell held: 9.75 in the plane of a and b and 15.4 along c, with a mean of 11.6. Of the 7.34 that the ions add to the mean, 2.97 comes from the vibration at 233 cm⁻¹ (kinetic energy 52% Y and 43% O), 1.80 from that at 191 cm⁻¹ (42% O, 35% Y and 23% V) and 1.06 from that at 257 cm⁻¹ (80% O and 20% Y). The polar vibrations' mean frequency, weighted by what each adds and taken over inverse squares, is 245 cm⁻¹.", "Optical vibrations at Γ, without the longitudinal shift, run from 89 to 900 cm⁻¹, and number 33. The lowest one's kinetic energy is 100% O, and the highest one's 100% O. With the field that a long polar wave brings, the highest frequency in any direction is 952 cm⁻¹, and that vibration's kinetic energy is 66% O and 33% V."]}, "run_times": {"this_calculation": ["Our DFT code, PBEsol DFPT Γ-point phonons, permittivity and Born charges with their ground state (12 atoms, 5×5×5 k-mesh, 6×6×6 k-mesh for the field's response in a reduced basis): 44 s on 16 vCPUs (AMD EPYC)."]}}